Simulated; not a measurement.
{"formula": "Ba2GeTe3", "space_group": "C2/c", "property": "spin–orbit splittings at the band edges", "method": {"name": "r²SCAN with spin–orbit coupling", "program": "dft", "known_error": "In our tests on 11 semiconductors with no atom heavier than tellurium, r²SCAN's split-off energies were typically 5% under the measured ones (in Carrier and Wei, arXiv:cond-mat/0403409), while its gaps are usually too narrow, and its spin splittings have had only one test against measurement (Sakano et al., arXiv:1205.3005)."}, "notes": ["The bands, and so the gap, were made self-consistent with spin–orbit coupling, with no atom moved.", "The crystal has an inversion, which with time reversal keeps every level twofold, so no band's spins are split.", "Coordinates of k are in the reciprocal axes of the conventional cell.", "The remaining notes are on the crystal's structure and ground state.", "The gap in r²SCAN+rVV10 is typically 20 to 30% too narrow, by our tests."], "structure": {"cell": {"a": 15, "b": 6.908, "c": 9.44, "beta": 108.35}, "sites": [["Ba", "8f", 0.1721, 0.0013, 0.0859], ["Ge", "4e", 0, 0.4563, 0.25], ["Te", "4e", 0, 0.0591, 0.25], ["Te", "8f", 0.1467, 0.4991, 0.5735]], "relaxed_in": "r²SCAN+rVV10", "starting_structure": "a calculated one from the Alexandria database"}, "values": {"r²SCAN_gap_without_the_coupling_eV": 1.94, "r²SCAN_gap_with_the_coupling_eV": 1.83, "valence_top_at": "near k = (0.08, 0, 0.29)", "conduction_bottom_at": "Γ", "valence_spin_splitting_meV": 0, "valence_spin_splitting_coefficient_α_eV_Å": 0, "conduction_spin_splitting_meV": 0, "conduction_spin_splitting_coefficient_α_eV_Å": 0}, "ground_state": {"method": "r²SCAN+rVV10", "program": "dft", "energy_above_hull_meV_per_atom": 134, "magnetic_order": "none"}, "notes_on_the_results": {"notes": ["Without the coupling, neither edge is a threefold level that lies clear of the other bands, so no split-off energy is given."]}, "run_times": {"this_property": ["r²SCAN single point, 2 runs (12 atoms): 14 s (30 k-points) and 28 s (96 k-points) on 4 vCPUs (AMD EPYC).", "r²SCAN single point with band energies, 2 runs (12 atoms, 30 k-points): 10 s (bands at 32 k-points) and 15 s (bands at 75 k-points) on 16 vCPUs (AMD EPYC).", "r²SCAN single point with band energies (12 atoms, 30 k-points, bands at 10 k-points): 19 s on 4 vCPUs (AMD EPYC).", "r²SCAN+SOC single point with band energies (12 atoms, 30 k-points, with a search for the band edges over many further k-points): 23 s on 16 vCPUs (AMD EPYC).", "Together these used 17 vCPU-minutes."]}}